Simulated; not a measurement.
{"formula": "In2CrZr2Se6", "space_group": "C2/m", "property": "magnetic ground state among collinear orders", "method": {"name": "r²SCAN+rVV10", "program": "dft", "known_error": "On insulators without a U in our tests, it told rightly whether a magnet has a net moment or is an antiferromagnet in 124 of 135, missed measured ordered moments by 0.4 μB on average, and gave an order to 9 of 22 that really have none. Its competing phases and elements may have used one too. Put on one zero, their energies agreed within 0.13 meV per atom in nine of ten, but about one magnetic run in fifty ended in another state."}, "notes": ["The moments are spins alone, and a site's is that within a sphere whose radius is about 0.4 of its atom's shortest bond.", "A label such as Se1 counts that element's sites, in the structure's order."], "caution": "Some of these results are doubtful; see the notes after them.", "values": {"magnetic_order": "antiferromagnetic", "kind_of_order_is_decided_in_this_method": false, "net_moment_μB_per_formula_unit": 0.0, "site_moments_μB": {"Cr": [3.39, -3.39], "Zr": [0.04, -0.04], "Se1": [0.04, -0.04]}, "list_of_orders": [{"order": "the ground state's order (spins opposed in 2/3 of the Cr–Cr pairs at 6.58 Å and all at 7.90 Å)", "energy_meV_per_magnetic_atom": -2.3}, {"order": "parallel spins", "energy_meV_per_magnetic_atom": 0}, {"order": "spins opposed in 2/3 of the Cr–Cr pairs at 6.58 Å and none at 7.90 Å", "energy_meV_per_magnetic_atom": 0.5}, {"order": "spins opposed in none of the Cr–Cr pairs at 6.58 Å and all at 7.90 Å", "energy_meV_per_magnetic_atom": 9.7}]}, "structure": {"cell": {"a": 6.58, "b": 11.399, "c": 7.898, "beta": 106.07}, "sites": [["In", "4g", 0, 0.1672, 0], ["Cr", "2c", 0, 0, 0.5], ["Zr", "4h", 0, 0.3285, 0.5], ["Se", "4i", 0.2574, 0, 0.305], ["Se", "8j", 0.2413, 0.1648, 0.709]], "relaxed_in": "r²SCAN+rVV10", "starting_structure": "a calculated one from the Alexandria database"}, "ground_state": {"method": "r²SCAN+rVV10", "program": "dft", "energy_above_hull_meV_per_atom": 59}, "notes_on_the_results": {"notes": ["By their coarse meshes of k-points, the list's energies can be several meV off.", "The magnetic order is undecided, since the lowest states are too close to rank with confidence. One of them has a net moment of 3.9 μB per formula unit, and the values are for another. Spins are opposed in 2/3 of the Cr–Cr pairs at 6.58 Å and in all at 7.90 Å. With its spins parallel, the net moment is 3.92 μB per formula unit, which counts the spin outside the spheres too.", "This is the lowest state found from six collinear starts. The list's distances and energies, per Cr, are from rougher runs with fewer k-points, on the structure relaxed from parallel spins. With the two compared states relaxed and with the full k-points, this state lies 1.8 meV per Cr below parallel spins. The list leaves out further states, from +5.0 up.", "Calculated moments can open a gap as narrow as this crystal's in one that is really a metal, as r²SCAN's do in TaSe₂, though a real gap may also be wider."]}}